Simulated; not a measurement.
{"formula": "FePdPt2O6", "space_group": "Cmmm", "property": "lattice thermal conductivity", "of": {"temperature_K": 600}, "method": {"name": "the phonons' Boltzmann equation with three-phonon, four-phonon and isotope scattering but none by spins, and wave-like tunnelling between branches, on forces from r²SCAN+U", "program": "The DFT code, phono3py 4.13 and FourPhonon 1.3, with our own scripts for the force constants", "known_error": "In our test of r²SCAN near 300 K on 44 crystals that are bonded in three dimensions, it lay typically 13% above single crystals' measured values and 50% above polycrystals', and one in ten was off by a factor of 2. None of those was a metal or a magnet, or held hydrogen."}, "notes": ["The conductivity is a mean over directions, for the perfect lattice as it is at 0 K, whether or not that survives to this temperature.", "The force constants were fitted to the forces in 64 randomly displaced supercells, with Born charges found by perturbation theory with PBEsol+U, on the crystal as relaxed in that, with a U of 3.5 eV on Fe.", "The forces are those of the antiferromagnetic state that was calculated, at 0 K. Heat that the spins carry is left out, and so is their scattering of phonons. That scattering would lower the lattice's part, above all where the spins are disordered. In our test at 300 K, MnF₂, MnO and MnTe, and NiO and Fe₂O₃ with a U, came out at 0.7 to 1.4 times their measured conductivities, but Cr₂O₃ at 3.4 times.", "The strongest bonds set the cubic forces' share, which says little of a loosely held atom.", "The carriers' medians are weighted by the heat that each mode carries, and that of the free path needn't be the product of the other two. These medians follow whichever modes still carry the heat, so more scattering can raise them.", "Branches are counted from the lowest at each wavevector.", "The phonons' mesh has 910 wavevectors, and a listed mode's share of the heat is that of all its equivalent wavevectors together. The modes nearest Γ also stand for the longer waves that the mesh misses, so their shares, and those of the lowest frequencies, depend on the mesh.", "Tunnelling between branches is in the conductivity, and is left out of the shares of the heat and of the medians.", "The crystal is taken as perfectly ordered, and any mixing of its elements on one kind of site, as in a solid solution, would usually lower the conductivity, and greatly if their masses differ widely.", "An element's sites are numbered in the order in which the structure lists them.", "The heat capacity and the diffusivity too are the vibrations' alone.", "Wavevectors q are in the reciprocal axes of the conventional cell. After ≡ comes the shortest equivalent one.", "The values leave out spin–orbit coupling.", "The remaining notes are on the crystal's structure and ground state.", "In our tests on oxides, the gap in r²SCAN with a U missed measured ones by 0.5 eV on average, and was about as often too wide as too narrow.", "r²SCAN+U can choose the wrong magnetic order, or give one to a crystal that really has none."], "structure": {"cell": {"a": 7.1, "b": 10.017, "c": 3.155}, "sites": [["Fe", "2a", 0, 0, 0], ["Pd", "2b", 0.5, 0, 0], ["Pt", "4f", 0.25, 0.25, 0.5], ["O", "4j", 0, 0.151, 0.5], ["O", "8p", 0.2113, 0.372, 0]], "relaxed_in": "r²SCAN+U (U = 2.5 eV on Fe)", "starting_structure": "a calculated one from the Open Quantum Materials Database"}, "values": {"conductivity_W_per_m_K": 14, "conductivity_by_axis_W_per_m_K": {"a": 13, "b": 10, "c": 20}, "isotopically_pure_conductivity_W_per_m_K": 14, "conductivity_in_100_nm_grains_W_per_m_K": 8.6, "conductivity_by_axis_within_one_100_nm_grain_W_per_m_K": {"a": 7.0, "b": 6.3, "c": 13}, "frequency_below_which_heat_is_carried_in_100_nm_grains_cm-1": {"50%": 108, "90%": 342}, "percent_of_heat_by_the_lowest_three_branches_in_100_nm_grains": 60, "lattice_thermal_diffusivity_mm2_per_s": 4.2, "isochoric_heat_capacity_MJ_per_m3_K": 3.38, "heat_carriers": {"median_free_path_nm": 49, "median_speed_km_per_s": 3.1, "median_lifetime_ps": 12, "percent_of_heat_capacity_that_carries_half_the_heat": 1.0}, "frequency_below_which_heat_is_carried_cm-1": {"50%": 83, "90%": 211}, "percent_of_heat_by_frequency_cm-1": {"0 to 50": 29, "50 to 100": 32, "100 to 150": 19, "150 to 200": 9, "200 to 250": 3, "250 to 300": 1, "300 to 350": 1, "350 to 400": 1, "over 400": 5}, "percent_of_heat_by_branch": {"1": 19, "2": 29, "3": 25, "4": 4, "5": 3, "6": 3, "7 to 30": 17}, "modes_that_carry_the_most_heat": [{"branch": 1, "at": "q = (1/7, 0, 0)", "equivalent_wavevectors": 2, "frequency_cm-1": 18, "speed_km_per_s": 2.7, "lifetime_ps": 540, "percent_of_heat": 3.8}, {"branch": 3, "at": "q = (0, 0, 1/13)", "equivalent_wavevectors": 2, "frequency_cm-1": 49, "speed_km_per_s": 5.9, "lifetime_ps": 78, "percent_of_heat": 3.5}, {"branch": 2, "at": "q = (0, 0, 1/13)", "equivalent_wavevectors": 2, "frequency_cm-1": 21, "speed_km_per_s": 2.7, "lifetime_ps": 360, "percent_of_heat": 3.4}, {"branch": 2, "at": "q = (1/7, 1/5, 0)", "equivalent_wavevectors": 4, "frequency_cm-1": 31, "speed_km_per_s": 3.2, "lifetime_ps": 140, "percent_of_heat": 2.6}, {"branch": 3, "at": "q = (1/7, 0, 1/13)", "equivalent_wavevectors": 4, "frequency_cm-1": 59, "speed_km_per_s": 5.5, "lifetime_ps": 43, "percent_of_heat": 2.6}, {"branch": 3, "at": "q = (0, 1/5, 0)", "equivalent_wavevectors": 2, "frequency_cm-1": 41, "speed_km_per_s": 6.0, "lifetime_ps": 60, "percent_of_heat": 2.1}, {"branch": 2, "at": "q = (0, 1/5, 1/13)", "equivalent_wavevectors": 4, "frequency_cm-1": 34, "speed_km_per_s": 3.5, "lifetime_ps": 83, "percent_of_heat": 2.0}, {"branch": 3, "at": "q = (1/7, 0, 0)", "equivalent_wavevectors": 2, "frequency_cm-1": 40, "speed_km_per_s": 6.0, "lifetime_ps": 38, "percent_of_heat": 1.3}], "heat_capacity_weighted_anharmonic_linewidth_percent_of_frequency": 1.8, "cubic_forces_at_classical_thermal_displacements_percent_of_harmonic": 17, "four_phonon_percent_of_heat_carrying_phonons_scattering": 12, "tunnelling_percent_of_conductivity": 2}, "ground_state": {"method": "r²SCAN+U", "program": "dft", "energy_above_hull_meV_per_atom": 8, "magnetic_order": "antiferromagnetic"}, "notes_on_the_results": {"notes": ["The conductivity would be 16% higher without four-phonon scattering, and 1% lower in the relaxation-time approximation.", "Our own correction for the longest sound waves, which phono3py's mesh samples poorly, gives 12% of the conductivity.", "The grains' walls are taken to scatter every phonon. The conductivity in grains includes 0.28 W/(m K) of tunnelling, which was calculated again with the walls' scattering added to the modes' widths. The values by axis within one grain include tunnelling.", "By the fitted force constants, the lowest optical mode at Γ is 121 cm⁻¹, with 68% of its kinetic energy on Fe and 28% on Pt; and the lowest mode of the waves that double the cell, at the zone-boundary point q = (1, 0, 0) ≡ (0, 1, 0), is 51 cm⁻¹, moving the atoms mostly along c, with 83% of its kinetic energy on Pt and 17% on O (12% on O2). A mode can be low because its atoms are heavy, so these shares needn't show which atom is held most loosely.", "A separate calculation of its harmonic spectrum, by frozen waves, found no imaginary mode at its own wavevectors."]}, "run_times": {"this_property": ["Drawing of randomly displaced supercells: 2 s on 4 vCPUs (AMD EPYC).", "r²SCAN+U single point, 68 runs (spin-polarised): from 29 s (60 atoms, 12 k-points) to 2.2 min (100 atoms, 12 k-points) on 16 vCPUs (AMD EPYC), summing to 75 min.", "PBEsol+U single point, 4 runs (20 atoms, spin-polarised): from 10 s (3×3×3 k-mesh, light settings) to 17 s (48 k-points) on 4 vCPUs (AMD EPYC), summing to 56 s.", "PBEsol+U single point, 2 runs (20 atoms, spin-polarised): 11 s (192 k-points) and 16 s (6×6×6 k-mesh) on 16 vCPUs (AMD EPYC).", "PBEsol+U search for the lowest filling of the orbitals, 2 runs (20 atoms, 16 k-points, spin-polarised, light settings): 12 to 40 s each on 4 vCPUs (AMD EPYC).", "PBEsol+U relaxation (20 atoms, 75 k-points, spin-polarised, 5 steps): 17 s on 16 vCPUs (AMD EPYC).", "PBEsol+U single point with band energies, 2 runs (20 atoms, 192 k-points, spin-polarised): 11 s (bands at 18 k-points) and 31 s (bands at 103 k-points) on 16 vCPUs (AMD EPYC).", "PBEsol+U DFPT permittivity and Born charges with their ground state (20 atoms, 192 k-points, further k-points of its own for the field's response, spin-polarised): 2.7 min on 16 vCPUs (AMD EPYC).", "phono3py and FourPhonon, phonon Boltzmann transport with three-phonon scattering and randomly sampled four-phonon processes, after a fit of force constants to given forces (10 atoms, 910 three-phonon q-points): 4.3 min on 16 vCPUs (AMD EPYC).", "Together these used 22 vCPU-hours."]}}